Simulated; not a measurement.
{"formula": "BaCaBiI", "space_group": "R-3m", "property": "refractive index and optical absorption", "method": {"name": "r²SCAN with spin–orbit coupling, by independent particles, with the shift that would give HSE06's gap without the coupling, and without excitons, local fields or phonons", "program": "dft", "known_error": "In our tests it missed 15 measured gaps of compounds of Tl, Pb or Bi by 0.4 eV on average, mostly too low, and eight refractive indices were 4% too high."}, "notes": ["Each transition is smeared by 0.1 eV, which limits how well an onset is placed.", "Local fields would lower the index and the absorption most for light polarised perpendicular to its layers. In our tests on four layered semiconductors, that index less the one within the layers was 0.2 to 0.6 too high, so a large birefringence may be half the real one, and a small one many times too small or of the wrong sign.", "The remaining notes are on the crystal's structure and ground state.", "Without spin–orbit coupling, the gap in r²SCAN+rVV10 of a compound of Pb, Bi or Po can be far wider than the real one, as it is in PbTe and Bi₂Te₃.", "With spin–orbit coupling a gap in r²SCAN+rVV10 is usually too narrow, so it needn't be nearer the real one than the gap without."], "caution": "Some of these results are doubtful; see the notes after them.", "values": {"refractive_index_at_long_wavelengths": 2.48, "electronic_permittivity": 6.15, "refractive_index_at_589_nm": 3.06, "refractive_index_at_589_nm_by_polarisation": {"across c": 3.17, "along c": 2.84}, "birefringence_at_long_wavelengths": 0.053, "birefringence_at_589_nm": 0.33, "abbe_number": null, "onset_of_direct_absorption_at_1_per_μm_eV": 2.11, "onset_above_band_gap_eV": 0.22, "onset_of_direct_absorption_at_10_per_μm_eV": 2.43, "direct_absorption_at_589_nm_per_μm": 0.97, "efficiency_of_an_ideal_solar_cell_0.5_μm_thick_by_direct_absorption_percent": 18.4}, "structure": {"cell": {"a": 5.317, "c": 42.012}, "sites": [["Ba", "6c", 0, 0, 0.0998], ["Ca", "6c", 0, 0, 0.3057], ["Bi", "6c", 0, 0, 0.3833], ["I", "6c", 0, 0, 0.1975]], "relaxed_in": "r²SCAN+rVV10", "starting_structure": "a calculated one from the Alexandria database"}, "ground_state": {"method": "r²SCAN+rVV10", "program": "dft", "energy_above_hull_meV_per_atom": 34, "magnetic_order": "none"}, "notes_on_the_results": {"notes": ["Every transition is moved up by 0.26 eV, which without the coupling would make the least direct gap 2.43 eV, as in HSE06. The coupling narrows r²SCAN's least direct gap by 0.40 eV, to 1.77 eV, which the shift makes 2.03 eV. It narrows r²SCAN's band gap by 0.42 eV, and the same change turns the 2.31 eV in HSE06 into 1.89 eV.", "The absorption at 589 nm is rough: near that height above the edge, a sum on this k-mesh without the coupling is up to 40% off the converged absorption. The absorption that is given below without the coupling is the converged one.", "Some polarisation reaches 1 per μm at 2.09 eV, and at 2.35 eV all of them do, a spread of 0.26 eV. By axis, it is first reached at 2.09 eV across c and 2.35 eV along c.", "Up to 9 eV, the mean ε₂, smoothed by 0.1 eV, has peaks of 7.7 at 3.3 eV, 6.8 at 3.9 eV and 6.5 at 4.8 eV.", "Light of 589 nm lies above the direct gap, so the index there is the real part of a complex one, which we haven't tested and which can change fast with the wavelength. The mean index rises by 0.5148 from 656 to 486 nm, for an Abbe number of 4.0, which doesn't count, since the crystal absorbs at or near those wavelengths.", "Sunlight (AM1.5G) offers 17.3 mA/cm² above the band gap of 1.89 eV, of which a film 500 nm thick on a mirror, with no reflection at its front, absorbs 12.7 by direct transitions. With only the radiative loss of a perfect absorber with that gap, a film's efficiency would be 18.4%.", "Without the coupling, by the same functional and shift, absorption would reach 1 per μm at 2.44 eV, which is 0.13 eV above its band gap of 2.31 eV; the spread between polarisations would be 0.26 eV; the index at 589 nm would be 2.82; a film's efficiency would be 12.7%."]}, "run_times": {"this_property": ["r²SCAN single point, 2 runs (8 atoms): 8 s (49 k-points) and 8 s (121 k-points) on 4 vCPUs.", "r²SCAN single point with band energies, 3 runs (8 atoms, 49 k-points): from 5 s (bands at 12 k-points) to 15 s (bands at 56 k-points) on 4 vCPUs (AMD EPYC), summing to 30 s.", "HSE06 single point with band energies (8 atoms, 49 k-points, bands at 4 k-points): 15 s on 16 vCPUs (AMD EPYC).", "r²SCAN+SOC single point with band energies (8 atoms, 49 k-points, with a search for the band edges over many further k-points): 23 s on 16 vCPUs (Intel Xeon).", "r²SCAN+SOC single point with independent-particle optics (8 atoms, 49 k-points, 3,136-point k-mesh for the optics, 258 bands): 13 min on 16 vCPUs (Intel Xeon).", "r²SCAN single point with independent-particle optics (8 atoms, 49 k-points, 3,136-point k-mesh for the optics, 129 bands): 35 s on 16 vCPUs (AMD EPYC).", "r²SCAN single point with independent-particle optics (8 atoms, 64 k-points, 129 bands, k·p interpolation between the k-points): 23 s on 4 vCPUs (AMD EPYC).", "Together these used 3.7 vCPU-hours."]}}